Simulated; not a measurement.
{"material": "amorphous La₃₅Sc₂₆Ti₂₃Zr₁₆ oxide", "nominal_atomic_percent": {"La": 12.99, "O": 62.89, "Sc": 9.65, "Ti": 8.53, "Zr": 5.94}, "how_its_cells_were_made": "The learned potential PET-MAD-S 1.6 cooled 6 melts of about 99 atoms (starting temperature 3800 to 4300 K) at 85 to 94 K/ps, with its pressure corrected to DFT's, to 45% of their starting temperature, and then to 300 K in a few ps. VASP, in r²SCAN+rVV10 without spin, then relaxed each glass's atoms and volume at 0 K. Springs kept the hot anions from pairing. So fast a quench leaves more disorder than a real glass has, and the composition may really crystallise or unmix.", "cell": "Number 3 of 6. One cell's values scatter about the glass's.", "atoms_in_the_cell": {"La": 14, "O": 64, "Sc": 10, "Ti": 8, "Zr": 6}, "structure": {"method": "A learned potential's quench, last relaxed in r²SCAN+rVV10 by our DFT code.", "cubic_cell_side_angstrom": 11.272, "positions_angstrom": {"La": [[0.25, 5.38, 7.93], [3.77, 5.26, 8.65], [6.73, 0.59, 9.64], [11.13, 8.3, 2.84], [2.27, 5.62, 1.0], [6.28, 5.0, 0.12], [2.16, 5.37, 4.66], [7.79, 8.72, 0.82], [6.26, 2.94, 7.17], [10.25, 3.27, 5.19], [4.57, 8.63, 9.97], [5.06, 7.65, 3.21], [5.06, 11.13, 4.89], [0.77, 8.57, 9.72]], "O": [[9.26, 0.64, 9.22], [7.18, 9.23, 9.53], [2.71, 0.96, 4.46], [1.07, 8.71, 6.06], [10.87, 10.81, 6.57], [9.36, 7.04, 1.88], [11.23, 5.24, 5.74], [9.55, 10.01, 1.79], [1.76, 2.24, 11.08], [5.24, 9.06, 0.85], [8.42, 1.65, 2.22], [7.62, 2.86, 9.21], [2.72, 9.4, 8.64], [7.1, 0.39, 6.87], [1.43, 6.67, 2.91], [2.34, 4.16, 7.09], [4.43, 3.74, 0.88], [3.3, 0.49, 10.07], [5.27, 10.51, 8.46], [9.72, 9.24, 10.3], [4.09, 3.56, 4.91], [10.34, 7.73, 8.04], [5.37, 0.88, 0.57], [2.49, 9.81, 0.39], [0.01, 4.39, 0.84], [7.5, 7.51, 7.54], [3.99, 5.63, 2.85], [8.38, 6.87, 10.31], [1.77, 0.91, 7.14], [4.73, 7.6, 7.87], [8.49, 4.64, 0.88], [9.07, 0.72, 4.73], [0.51, 11.05, 9.86], [6.64, 6.78, 1.61], [0.4, 10.56, 3.78], [3.88, 6.98, 5.45], [10.0, 2.2, 11.04], [4.83, 3.14, 9.45], [5.8, 1.75, 3.21], [9.13, 4.12, 3.36], [6.81, 6.54, 4.43], [5.66, 5.11, 7.2], [1.27, 2.94, 4.83], [11.09, 2.1, 2.92], [2.41, 3.5, 2.62], [9.88, 8.26, 4.89], [3.32, 10.16, 6.19], [1.97, 6.92, 8.1], [4.25, 6.36, 10.71], [0.14, 2.71, 8.78], [6.48, 10.49, 2.67], [4.43, 1.42, 6.81], [0.43, 7.05, 0.07], [7.74, 3.23, 5.55], [8.78, 9.74, 7.11], [6.5, 4.28, 2.68], [3.87, 9.77, 3.3], [7.82, 11.24, 0.26], [10.03, 4.51, 9.7], [1.71, 4.7, 9.98], [5.9, 8.99, 5.65], [9.66, 1.93, 7.18], [0.16, 0.25, 1.07], [2.73, 0.89, 1.69]], "Sc": [[0.03, 0.81, 8.15], [3.89, 2.25, 10.93], [9.93, 5.93, 0.16], [7.5, 2.85, 3.68], [9.76, 3.22, 1.61], [6.74, 9.56, 7.35], [3.44, 11.25, 8.1], [10.15, 0.24, 3.0], [7.98, 5.81, 2.84], [1.45, 10.74, 5.47]], "Ti": [[1.71, 0.28, 0.07], [8.6, 8.08, 8.99], [6.82, 0.69, 1.8], [9.41, 2.69, 9.3], [1.68, 1.95, 3.15], [8.92, 0.33, 6.47], [0.54, 3.45, 10.51], [10.41, 8.84, 6.41]], "Zr": [[2.8, 2.47, 6.11], [4.58, 3.69, 2.93], [4.06, 10.54, 1.54], [6.02, 6.83, 6.28], [9.89, 11.13, 11.06], [2.99, 8.25, 6.86]]}}, "density": {"method": "The volume that VASP's r²SCAN+rVV10 gave after the learned potential's quench.", "known_error": "It was 4% from the measured density (root mean square) in 45 oxide glasses and dense films.", "g_per_cm3": 5.04}, "thermal_conductivity": {"method": "Calculated by the harmonic theory of Allen and Feldman, in r²SCAN+rVV10 without spin, by our plane-wave PAW DFT code. That relaxed the cell's atoms again at its volume, to 0.003 eV/Å, and found its force constants by perturbation theory, at 500 eV and Γ. They were interpolated to 4×4×4 wavevectors, with the long-ranged forces of the Born charges. A mode's diffusivity sums its couplings to the others by the heat flux, and we gave that sum's delta function a Gaussian's standard deviation of 1 meV, which is four spacings of the lower half of the modes. The modes have Bose–Einstein statistics, and the structure is frozen at every temperature. Anharmonicity, the long free paths of sound waves, any electrons' heat and a film's interfaces are left out.", "known_error": "It usually reads low, and it failed its check on films. For about 55 bulk oxide glasses at room temperature, it gave a median 0.8 of the measured value, and 0.65 to 1.1 for eight in ten. About a quarter of those were measured as diffusivities, which we multiplied by our own heat capacities. For 19 oxide and nitride films the median was 0.8 too, but that range was 0.5 to 1.6, and it predicted the changes between one laboratory's films no better than assuming none. In–Zn and In–Ga–Zn oxides read 0.45 to 0.75, and no oxide of Hf or Zr could be checked. Other temperatures are nearly unchecked, and the cold values can be much lower still, as Si₃N₄'s was at 100 K.", "at_300_k_w_per_m_k": 0.831, "along_x_y_and_z_at_300_k_w_per_m_k": [0.878, 0.764, 0.85], "by_temperature_w_per_m_k": {"100 K": 0.398, "150 K": 0.567, "200 K": 0.688, "250 K": 0.772, "300 K": 0.831, "400 K": 0.902, "500 K": 0.94, "600 K": 0.963}}, "dielectric_response": {"method": "Perturbation theory in r²SCAN+rVV10 by our DFT code, on a shifted 2×2×2 mesh, with the ions' part from the harmonic modes at Γ. One soft mode can dominate that part in a cell.", "known_error": "These weren't themselves checked against measurements. In 356 oxide cells both constants were a median 2% above those of a method in VASP, whose static constant erred by about 25% against measured oxides. That one was 1.6 to 1.8 times too high for five of nine films with much La or Zr, and only 0.4 to 0.6 of the four highest measured constants, those of Nb₂O₅, SrTa₂O₆, LaLuO₃ and a bismuth borate.", "electronic_dielectric_constant": 4.39, "static_dielectric_constant": 21.9, "mean_born_charges_e": {"La": 4.23, "O": -2.54, "Sc": 3.77, "Ti": 4.46, "Zr": 5.02}}, "run_times": ["r²SCAN+rVV10 relaxation, perturbation theory with a field and Allen–Feldman sums in our DFT code (102 atoms): 709 s on 16 vCPUs (AMD EPYC)."]}